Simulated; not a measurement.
{"formula": "Cu2MnSnSe4", "space_group": "I-42m", "property": "altermagnetism and spin splitting", "method": {"name": "r²SCAN", "program": "dft", "known_error": "Its classing of a given order agreed with a second analysis for all 137 antiferromagnets in our tests, so it is as sure as the calculated order and structure."}, "notes": ["These values belong to the calculated collinear order, which may well not be the real one, and another order would have others.", "In the calculated order, spins are opposed in half of the Mn–Mn pairs at 5.76 Å and in half at 7.01 Å. The real crystal's pattern can be another.", "The values leave out spin–orbit coupling.", "The remaining notes are on the crystal's structure and ground state.", "The ground state's band edges weren't searched for again with spin–orbit coupling, so its gap with that may be too wide. The ground state's two gaps alone don't show whether spin–orbit coupling has inverted the bands.", "r²SCAN can choose the wrong magnetic order, or give one to a crystal that really has none."], "caution": "The crystal's structure or ground state is in some doubt; see the notes after the results.", "values": {"is_altermagnet": false, "largest_spin_moment_within_a_sphere_μB": 4.26}, "structure": {"cell": {"a": 5.763, "c": 11.413}, "sites": [["Cu", "4d", 0, 0.5, 0.25], ["Mn", "2a", 0, 0, 0], ["Sn", "2b", 0, 0, 0.5], ["Se", "8i", 0.2468, 0.2468, 0.1362]], "relaxed_in": "r²SCAN", "starting_structure": "a calculated one from the Materials Project"}, "ground_state": {"method": "r²SCAN", "program": "dft", "energy_above_hull_meV_per_atom": 12, "magnetic_order": "antiferromagnetic"}, "notes_on_the_results": {"notes": ["It isn't an altermagnet, since a translation takes one spin's atoms to the other's, which makes the two spins' bands the same at every k-point. None of the orders that were searched is one.", "The remaining notes are on the crystal's structure and ground state.", "Calculated moments can open a gap as narrow as this crystal's in one that is really a metal, as r²SCAN's do in TaSe₂, though a real gap may also be wider."]}}